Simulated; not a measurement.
{"formula": "Ca2RuRhSi2", "space_group": "P-4m2", "property": "optical response and colour of a metal", "method": {"name": "r²SCAN", "program": "dft", "known_error": "In our tests on 21 metals, its reflectance near 633 nm missed the measured one by 4 percentage points in the median, but by 19 to 28 in copper, TiN and AuAl₂, and in an earlier test by 38 in VN."}, "notes": ["The spectrum is that of independent particles, without local fields or spin–orbit coupling. The free electrons' damping isn't calculated, but taken as 0.1 eV. The transitions between bands are smeared by 0.1 eV, and their lifetimes, which would smooth peaks and dips, are left out.", "A reflectance is a flat surface's at normal incidence, and the colour is that of its mirror reflection in daylight. They and ε are means over polarisations. The film is free-standing and has that mean ε, and the sunlight is AM1.5G. The sphere is far smaller than the wavelength, and a value for a range is a mean over photon energy.", "The lowest plasmon is taken as the first energy at which ε₁ rises through zero with an ε₂ under 2, or under 5 if that zero is sharp. The strongest peak of energy loss can lie far higher. Over 8 eV ε₁ often grazes zero, so the plasmon can be many eV wide, and another zero could have counted. Its energy hasn't been tested against measurement."], "values": {"unscreened_plasma_energy_of_free_electrons_eV": 2.85, "least_unscreened_plasma_energy_over_polarisations_eV": 2.19, "polarisation_of_plasmon_and_onset": "across c", "lowest_plasmon_eV": 16.02, "interband_onset_eV": null, "reflectance_percent": {"450 nm": 40, "550 nm": 46, "633 nm": 50, "650 nm": 52}, "permittivity_at_633_nm": {"ε1": 1.0, "ε2": 15}, "interband_ε2": {"0.5 eV": 3.2, "0.75 eV": 4.2, "1 eV": 30, "1.25 eV": 29, "1.5 eV": 19, "2 eV": 14, "3 eV": 8.5, "5 eV": 6.5}, "colour_CIELAB": {"L*": 73, "a*": 2, "b*": 7, "C*": 7}, "sunlight_absorbed_by_an_opaque_piece_percent": 51, "daylight_through_a_10_nm_film_percent": 33, "width_of_hyperbolic_range_eV": 0.0, "absorption_of_a_small_sphere_in_water_um2_per_um3": {"400 to 700 nm": 21, "700 to 1350 nm": 5.4}, "mean_interband_ε2_from_800_to_2500_nm": 19}, "structure": {"cell": {"a": 4.185, "c": 6.767}, "sites": [["Ca", "2g", 0, 0.5, 0.3257], ["Ru", "1a", 0, 0, 0], ["Rh", "1b", 0.5, 0.5, 0], ["Si", "2g", 0, 0.5, 0.824]], "relaxed_in": "r²SCAN", "starting_structure": "a calculated one from the Open Quantum Materials Database"}, "ground_state": {"method": "r²SCAN", "program": "dft", "energy_above_hull_meV_per_atom": 0, "magnetic_order": "none"}, "notes_on_the_results": {"notes": ["The free electrons' plasma energy is 2.85 eV (3.1 across c and 2.2 along c). The plasmon is given for light polarised across c, where the crystal conducts best. That polarisation's ε₁ first rises through zero at 0.62 eV, but with an ε₂ of 5.3 that is too damped to count as a plasmon. The lowest zero that is sharp, or has little loss, is the plasmon at 16.02 eV.", "Up to 8 eV, the mean ε₂ of the transitions between bands has a local peak of 36 at 1.1 eV. For light polarised across c, the ε₂ of the transitions between bands is already over 1 at 0.3 eV, the lowest energy that is looked at, so no onset is given. A clear window, in which it stays under 1 just above the plasmon, is looked for only where the plasmon lies under 5 eV.", "At 633 nm, by axis, ε is 3.9 + 18i across c and −4.8 + 8.4i along c. Depending on the polarisation, it reflects 48% across c and 55% along c, a contrast of 7 points.", "The absorption of a small sphere of it in water has no strong, clear peak between 0.5 and 5 eV, but rises to 54 μm² per μm³ by 5 eV. The sphere's plasmon needs ε₁ near −3.5 and a small ε₂.", "From 2.74 eV to 4.56 eV, ε₁ is negative for one polarisation and positive for another, and that is the widest of several such stretches. But to count as hyperbolic it has to be larger in size than ε₂ in both, and no such range is 0.05 eV wide. Within that stretch it comes nearest at 4.12 eV, where ε is −1.6 + 6.7i across c and 4.1 + 6.2i along c."]}, "run_times": {"this_property": ["r²SCAN single point with independent-particle optics (6 atoms, 512 k-points, 87 bands, k·p interpolation between the k-points): 56 s on 4 vCPUs (AMD EPYC)."]}}